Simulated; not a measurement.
{"material": "amorphous Hf₅₇Al₃₁Si₆Ti₆ oxide", "nominal_atomic_percent": {"Al": 10.9, "Hf": 20.04, "O": 64.85, "Si": 2.11, "Ti": 2.11}, "how_its_cells_were_made": "The learned potential PET-MAD-S 1.6 cooled 6 melts of about 100 atoms (starting temperature 4100 to 4400 K) at 91 to 98 K/ps, with its pressure corrected to DFT's, to 45% of their starting temperature, and then to 300 K in a few ps. VASP, in r²SCAN+rVV10 without spin, then relaxed each glass's atoms and volume at 0 K. Springs kept the hot anions from pairing. So fast a quench leaves more disorder than a real glass has, and the composition may really crystallise or unmix.", "cell": "Number 4 of 6. One cell's values scatter about the glass's.", "atoms_in_the_cell": {"Al": 12, "Hf": 20, "O": 66, "Si": 2, "Ti": 2}, "structure": {"method": "A learned potential's quench, last relaxed in r²SCAN+rVV10 by our DFT code.", "cubic_cell_side_angstrom": 10.442, "positions_angstrom": {"Al": [[8.8, 9.56, 6.34], [9.82, 3.02, 10.41], [10.37, 0.59, 4.34], [6.86, 6.1, 7.78], [9.45, 4.39, 8.18], [3.69, 1.86, 10.3], [7.18, 9.82, 4.02], [4.6, 6.8, 9.59], [5.1, 3.22, 5.17], [5.11, 0.37, 2.25], [1.33, 1.69, 1.34], [6.2, 7.66, 5.73]], "Hf": [[0.62, 3.92, 3.33], [2.98, 8.5, 7.04], [5.03, 0.31, 6.1], [6.73, 9.43, 8.68], [3.41, 5.78, 4.78], [3.84, 8.56, 3.57], [9.52, 7.59, 9.46], [6.65, 2.51, 0.14], [0.47, 0.89, 8.37], [6.85, 7.97, 1.26], [7.97, 2.21, 3.33], [7.71, 1.97, 7.45], [9.44, 10.12, 1.24], [2.15, 8.96, 10.2], [7.98, 5.16, 1.72], [1.99, 4.83, 10.32], [1.44, 6.99, 2.1], [4.68, 4.87, 1.89], [8.12, 4.92, 5.04], [9.4, 7.71, 3.87]], "O": [[4.43, 4.21, 3.83], [5.4, 5.6, 8.6], [8.09, 1.33, 1.46], [8.83, 4.13, 3.24], [9.49, 0.68, 7.02], [9.37, 2.63, 8.66], [1.09, 6.92, 0.07], [7.98, 9.12, 10.43], [0.47, 4.83, 7.19], [2.25, 7.35, 3.95], [0.01, 1.3, 10.4], [7.07, 0.01, 6.71], [4.5, 6.61, 3.16], [7.14, 0.97, 9.15], [2.51, 0.46, 0.29], [7.84, 8.43, 5.21], [3.71, 5.94, 0.37], [1.8, 9.83, 8.11], [2.22, 5.01, 2.09], [8.06, 9.08, 2.64], [1.55, 0.83, 4.93], [2.79, 8.48, 1.62], [6.47, 3.59, 2.02], [6.25, 0.89, 3.48], [8.61, 6.78, 0.7], [5.8, 2.23, 6.59], [0.3, 0.55, 2.48], [9.76, 6.38, 5.57], [1.86, 4.32, 5.02], [2.08, 6.66, 6.33], [8.49, 3.85, 6.7], [8.48, 0.54, 4.45], [2.28, 2.87, 0.25], [3.55, 0.2, 3.07], [5.42, 9.08, 2.19], [6.42, 7.79, 7.49], [8.65, 8.85, 8.03], [3.96, 1.82, 4.99], [0.01, 5.95, 3.12], [6.7, 5.9, 5.99], [7.78, 6.43, 3.46], [0.11, 4.53, 9.68], [2.87, 4.53, 8.52], [4.1, 4.19, 6.41], [8.28, 3.78, 0.28], [3.36, 9.61, 5.46], [6.65, 3.37, 8.67], [4.69, 9.74, 7.73], [5.72, 8.12, 10.01], [4.08, 2.04, 8.58], [6.85, 3.39, 4.64], [2.21, 2.36, 2.88], [0.13, 9.29, 10.11], [1.52, 2.3, 7.46], [5.65, 9.19, 4.76], [8.48, 5.92, 8.45], [10.4, 8.4, 2.25], [5.12, 1.14, 0.73], [0.17, 3.17, 1.55], [3.29, 7.8, 8.94], [9.98, 2.39, 4.23], [10.16, 9.27, 5.08], [4.42, 7.25, 5.76], [6.2, 6.04, 1.23], [4.8, 3.53, 0.05], [0.35, 7.39, 7.91]], "Si": [[2.74, 1.31, 4.02], [0.51, 6.39, 6.68]], "Ti": [[2.12, 3.86, 6.91], [4.81, 3.65, 8.27]]}}, "density": {"method": "The volume that VASP's r²SCAN+rVV10 gave after the learned potential's quench.", "known_error": "It was 4% from the measured density (root mean square) in 45 oxide glasses and dense films.", "g_per_cm3": 7.44}, "thermal_conductivity": {"method": "Calculated by the harmonic theory of Allen and Feldman, in r²SCAN+rVV10 without spin, by our plane-wave PAW DFT code. That relaxed the cell's atoms again at its volume, to 0.003 eV/Å, and found its force constants by perturbation theory, at 500 eV and Γ. They were interpolated to 4×4×4 wavevectors, with the long-ranged forces of the Born charges. A mode's diffusivity sums its couplings to the others by the heat flux, and we gave that sum's delta function a Gaussian's standard deviation of 1.3 meV, which is four spacings of the lower half of the modes. The modes have Bose–Einstein statistics, and the structure is frozen at every temperature. Anharmonicity, the long free paths of sound waves, any electrons' heat and a film's interfaces are left out.", "known_error": "It usually reads low, and it failed its check on films. For about 55 bulk oxide glasses at room temperature, it gave a median 0.8 of the measured value, and 0.65 to 1.1 for eight in ten. About a quarter of those were measured as diffusivities, which we multiplied by our own heat capacities. For 19 oxide and nitride films the median was 0.8 too, but that range was 0.5 to 1.6, and it predicted the changes between one laboratory's films no better than assuming none. In–Zn and In–Ga–Zn oxides read 0.45 to 0.75, and no oxide of Hf or Zr could be checked. Other temperatures are nearly unchecked, and the cold values can be much lower still, as Si₃N₄'s was at 100 K.", "at_300_k_w_per_m_k": 0.946, "along_x_y_and_z_at_300_k_w_per_m_k": [0.94, 0.96, 0.937], "by_temperature_w_per_m_k": {"100 K": 0.382, "150 K": 0.579, "200 K": 0.739, "250 K": 0.858, "300 K": 0.946, "400 K": 1.06, "500 K": 1.12, "600 K": 1.16}}, "dielectric_response": {"method": "Perturbation theory in r²SCAN+rVV10 by our DFT code, on a shifted 2×2×2 mesh, with the ions' part from the harmonic modes at Γ. One soft mode can dominate that part in a cell.", "known_error": "These weren't themselves checked against measurements. In 356 oxide cells both constants were a median 2% above those of a method in VASP, whose static constant erred by about 25% against measured oxides. That one was 1.6 to 1.8 times too high for five of nine films with much La or Zr, and only 0.4 to 0.6 of the four highest measured constants, those of Nb₂O₅, SrTa₂O₆, LaLuO₃ and a bismuth borate.", "electronic_dielectric_constant": 4.03, "static_dielectric_constant": 17.3, "mean_born_charges_e": {"Al": 3.06, "Hf": 4.89, "O": -2.29, "Si": 3.57, "Ti": 4.55}}, "run_times": ["r²SCAN+rVV10 relaxation, perturbation theory with a field and Allen–Feldman sums in our DFT code (102 atoms): 674 s on 16 vCPUs (AMD EPYC)."]}